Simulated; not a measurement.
{"formula": "YMg14Sn", "space_group": "Amm2", "property": "plasma frequency and Fermi velocity", "method": {"name": "r²SCAN", "program": "The DFT code and BoltzTraP2 26.3.1", "known_error": "In our tests on 28 metals, its plasma frequencies missed the measured ones by 13% in the median and were mostly too high, most of all in the magnets Fe and FeSn, at 1.7 and 2.6 times the measured."}, "notes": ["BoltzTraP2 interpolated the bands from 1745 irreducible k-points. The sums over the Fermi surface are at 300 K, without spin–orbit coupling. The plasma frequency is Drude's, unscreened. All electrons are taken to have one mean free path λ, which isn't calculated. Correlations that make electrons heavier are left out."], "caution": "The crystal's structure or ground state is in some doubt; see the notes after the results.", "values": {"plasma_frequency_eV": 4.26, "rms_fermi_velocity_1e5_m_per_s": 6.35, "resistivity_times_mean_free_path_1e-16_ohm_m2": 18.6, "lowest_plasma_frequency_eV": 3.64, "highest_plasma_frequency_eV": 4.58, "resistivity_times_mean_free_path_along_best_axis_1e-16_ohm_m2": 15.9, "resistivity_times_mean_free_path_along_worst_axis_1e-16_ohm_m2": 25.1}, "structure": {"cell": {"a": 10.387, "b": 6.315, "c": 11.344}, "sites": [["Y", "2a", 0, 0, 0], ["Mg", "2b", 0.5, 0, 0.0033], ["Mg", "2b", 0.5, 0, 0.5016], ["Mg", "4c", 0.2435, 0, 0.341], ["Mg", "4c", 0.2571, 0, 0.8388], ["Mg", "4d", 0, 0.2459, 0.7504], ["Mg", "4e", 0.5, 0.2467, 0.2541], ["Mg", "8f", 0.2569, 0.2484, 0.0916], ["Sn", "2a", 0, 0, 0.5091]], "relaxed_in": "r²SCAN", "starting_structure": "a calculated one from the Alexandria database"}, "ground_state": {"method": "r²SCAN", "program": "dft", "energy_above_hull_meV_per_atom": 69, "magnetic_order": "none"}, "notes_on_the_results": {"notes": ["The plasma frequency is 4.58 eV along c, 4.50 along b and 3.64 along a, with a root mean square of 4.26. On their own k-mesh, these sums have 0.40 states per eV and atom at the Fermi level.", "The resistivity times λ is 15.9 × 10⁻¹⁶ Ω m² along c, 17.0 along b and 25.1 along a, with a harmonic mean of 18.6.", "The remaining notes are on the crystal's structure and ground state.", "Learned potentials relaxed some other structures of this formula and put them higher, and DFT didn't calculate them, so one may still be lower."]}, "run_times": {"this_property": ["r²SCAN single point with band energies, 9 runs (16 atoms, 120 k-points): from 14 s (bands at 52 k-points) to 2.1 min (bands at 1,745 k-points) on 16 vCPUs (AMD EPYC), summing to 7.8 min.", "BoltzTraP2, band interpolation and Boltzmann transport, 5 runs (16 atoms, 8 bands): from 4 s (52 irreducible k-points) to 20 s (1,745 irreducible k-points) on 4 vCPUs (AMD EPYC), summing to 45 s.", "Together these used 2.1 vCPU-hours."]}}